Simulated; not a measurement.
{"formula": "NaInSeS", "space_group": "I2_12_12_1", "property": "band gap", "method": {"name": "HSE06, without phonons or spin–orbit coupling, but for the values that name the coupling", "program": "dft", "known_error": "In our tests on 150 semiconductors to which it gave 1 to 4 eV, HSE06 missed the measured gap by 0.3 eV on average, and was up to about 1 eV too narrow in ionic ones."}, "structure": {"cell": {"a": 6.614, "b": 6.742, "c": 9.832}, "sites": [["Na", "4c", 0, 0.25, 0.1028], ["In", "4c", 0, 0.25, 0.6214], ["Se", "4a", 0.7244, 0, 0.25], ["S", "4b", 0.25, 0.957, 0]], "relaxed_in": "r²SCAN+rVV10", "starting_structure": "a calculated one from the Open Quantum Materials Database"}, "values": {"band_gap_eV": 2.67, "gap_type": "direct", "valence_top_at": "Γ", "conduction_bottom_at": "Γ", "least_direct_gap_eV": 2.67, "band_gap_with_spin_orbit_eV": 2.65}, "ground_state": {"method": "r²SCAN+rVV10", "program": "dft", "energy_above_hull_meV_per_atom": 57, "band_gap_eV": 2.16, "magnetic_order": "none"}, "notes_on_the_results": {"notes": ["The gap with spin–orbit coupling is HSE06's, less the 0.02 eV that the coupling takes from the gap in r²SCAN on this structure."]}, "run_times": {"this_property": ["HSE06 single point with band energies (8 atoms, 48 k-points, bands at 2 k-points): 17 s on 16 vCPUs (AMD EPYC).", "r²SCAN single point, 2 runs (8 atoms): 5 s (48 k-points) and 11 s (200 k-points) on 4 vCPUs (AMD EPYC).", "r²SCAN single point with band energies, 2 runs (8 atoms, 48 k-points): 6 s (bands at 4 k-points) and 12 s (bands at 76 k-points) on 4 vCPUs (AMD EPYC).", "r²SCAN+SOC single point with band energies (8 atoms, 48 k-points, with a search for the band edges over many further k-points): 18 s on 16 vCPUs (AMD EPYC).", "Together these used 12 vCPU-minutes.", "Of these, the runs added for a study of the band edges with spin–orbit coupling (methods run: r²SCAN, r²SCAN+SOC) used 7.1 vCPU-minutes.", "A calculation may also rest on runs that weren't added for it."]}}